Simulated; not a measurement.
{"formula": "GdGaI", "space_group": "P-3m1", "property": "relaxed structure and formation energy", "method": {"name": "r²SCAN+rVV10", "program": "dft", "known_error": "On layered crystals in our tests, it missed measured formation enthalpies by 0.08 eV per atom and volumes by 1.9% on average. Its competing phases and elements may have used any of our builds. Put on one zero, their energies agreed within 0.13 meV per atom in nine of ten, but about one magnetic run in fifty ended in another state."}, "notes": ["The values with spin–orbit coupling rest on a further run, with no atom moved and the spins started along c. All the others leave it out.", "The hull is built from a list of measured and predicted phases of these elements, in the same method. Most of those were relaxed by a learned potential and then loosely by DFT, which in a few left the potential's cell as it was.", "Our list of phases has no other structure of this formula, so none was compared.", "The relaxed crystal is itself among the listed phases, one from the Materials Project.", "Without a U, r²SCAN+rVV10 can turn an insulating oxide or halide with moments into a metal."], "caution": "Some of these results are doubtful; see the notes after them.", "structure": {"cell": {"a": 4.187, "c": 11.518}, "sites": [["Gd", "2c", 0, 0, 0.1763], ["Ga", "2d", "1/3", "2/3", 0.0279], ["I", "2d", "1/3", "2/3", 0.6484]], "relaxed_in": "r²SCAN+rVV10", "before_relaxation": {"source": "a calculated one from the Materials Project", "space_group": "P-3m1", "cell": {"a": 4.214, "c": 11.809}, "sites": [["Gd", "2c", 0, 0, 0.1724], ["Ga", "2d", "1/3", "2/3", 0.0265], ["I", "2d", "1/3", "2/3", 0.6565]]}}, "values": {"formation_energy_eV_per_atom": -1.204, "energy_above_hull_meV_per_atom": 0, "cohesive_energy_eV_per_atom": 4.13, "band_gap_eV": 0.0, "states_at_fermi_level_per_eV_per_atom": 0.11, "unenhanced_sommerfeld_coefficient_mJ_per_K2_per_mol_of_atoms": 0.26, "density_g_per_cm3": 6.72, "volume_Å3_per_atom": 29.15, "magnetic_order": "antiferromagnetic", "kind_of_order_is_decided_in_this_method": true, "net_moment_μB_per_formula_unit": 0.0, "formation_energy_with_spin_orbit_eV_per_atom": -1.197, "band_gap_with_spin_orbit_eV": 0.0, "states_at_fermi_level_with_spin_orbit_per_eV_per_atom": 0.11, "dimensions_of_bonding": 2, "is_polar": false, "nearest_neighbours_Å": {"Ga–Ga": 2.5, "Gd–Ga": 2.96, "Gd–I": 3.15}, "neighbours": {"Gd": "6 Ga (3 at 2.96 and 3 at 3.37 Å) and 3 I at 3.15 Å", "Ga": "3 Ga at 2.50 Å and 6 Gd (3 at 2.96 and 3 at 3.37 Å)", "I": "3 Gd at 3.15 Å [IGd₃ trigonal pyramid]"}, "lowest_mixture_of_other_formulas": [{"formula": "GdGa2", "space_group": "P6/mmm", "share_of_atoms": 0.5, "formation_energy_eV_per_atom": -0.759, "structure_is_from": "the Materials Project"}, {"formula": "GdI2", "space_group": "R3m", "share_of_atoms": 0.5, "formation_energy_eV_per_atom": -1.533, "structure_is_from": "Alexandria"}], "energy_above_that_mixture_meV_per_atom": -58}, "notes_on_the_results": {"notes": ["DFT reaches this structure both by itself and after a learned potential has taken the relaxation's first steps. No distortion of lower symmetry was looked for, except any that an order of spins or orbitals brings, so the crystal may be unstable against one.", "The states at the Fermi level are averaged over about 0.1 eV. Its bands overlap so little that this average may be what gives it most of them, so they and the Sommerfeld coefficient are only rough.", "Through its 3 I, Gd shares corners with 6 Gd (Gd–I–Gd 83°). That count leaves out Ga.", "The strongest bonds, judged by their lengths, form layers, and the shortest contact between those is I–I at 4.19 Å.", "The formation energy is relative to ferromagnetic hcp Gd, α-Ga and solid I₂.", "It has no gap, as the valence and conduction bands overlap, by at least 0.13 eV.", "With spin–orbit coupling it has no gap, as the valence and conduction bands overlap by at least 0.15 eV. Without it there is none, as they overlap by at least 0.13 eV. The two overlaps come from different k-points, so a change in them needn't all be the coupling's.", "r²SCAN+rVV10 can choose the wrong magnetic order in a metal."]}, "run_times": {"relaxation_and_ground_state": ["r²SCAN+rVV10 single point, 4 runs (6 atoms, spin-polarised): from 8 s (72 k-points) to 13 s (400 k-points, light settings) on 4 vCPUs, summing to 40 s.", "r²SCAN+rVV10 single point, 11 runs (spin-polarised, light settings): from 6 s (12 atoms, 200 k-points) to 70 s (24 atoms, 144 k-points) on 16 vCPUs, summing to 3.3 min.", "r²SCAN+rVV10 relaxation, 6 runs (spin-polarised): from 6 s (6 atoms, 144 k-points, 4 steps) to 19 s (12 atoms, 288 k-points, 2 steps) on 16 vCPUs, summing to 78 s.", "r²SCAN+rVV10 single point with band energies, 2 runs (12 atoms, 288 k-points, spin-polarised): 29 s (bands at 240 k-points) and 37 s (bands at 30 k-points) on 16 vCPUs.", "r²SCAN+rVV10 single point with density of states (12 atoms, 64 k-points, 512-point k-mesh for the density of states, spin-polarised): 35 s on 16 vCPUs (Intel Xeon).", "r²SCAN+rVV10+SOC single point with density of states (12 atoms, 64 k-points, 512-point k-mesh for the density of states): 2.4 min on 16 vCPUs (Intel Xeon).", "r²SCAN+rVV10+SOC single point with band energies (12 atoms, 64 k-points, bands at 12 k-points): 28 s on 16 vCPUs (AMD EPYC).", "Together these used 2.5 vCPU-hours."]}}